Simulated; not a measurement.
{"formula": "Nb6V2W", "space_group": "P-1", "property": "Bader charges", "method": {"name": "r²SCAN, with Bader's analysis of the density", "program": "our DFT code", "known_error": "In our tests on over 100 crystals, our DFT code's and VASP's mean charges of an element differed by 0.01 e in the median, and by about 0.3 e at most, in perchlorates, where our DFT code's match a calculation with all the electrons."}, "notes": ["Sites are numbered by element in the order of the structure's list, and are given only where an element's atoms differ by 0.05 e or more.", "A Bader charge is not an oxidation state: in a salt it's usually smaller, and in an alloy it also counts how the atoms share the space.", "Our own script averages the atoms' charges, and gives any maximum of the density on a bond between two like atoms of a non-metal or metalloid to those atoms.", "Electrons between the atoms, as in an electride, count as an atom's unless the density has a maximum there.", "The values leave out spin–orbit coupling.", "The remaining notes are on the crystal's structure and ground state.", "r²SCAN can give a metal moments that are too large, or that the real one lacks, and can choose the wrong order."], "values": {"mean_charges_e": {"Nb": 0.06, "V": 0.19, "W": -0.77}, "charges_of_unlike_sites_e": {"Nb1": 0.11, "Nb2": 0.06, "Nb3": 0.02}, "mean_basin_volumes_Å3": {"Nb": 17.3, "V": 14.2, "W": 20.1}}, "structure": {"cell": {"a": 2.787, "b": 7.014, "c": 7.979, "alpha": 100.33, "beta": 90.42, "gamma": 97.03}, "sites": [["Nb", "2i", 0.2215, 0.6686, 0.112], ["Nb", "2i", 0.3379, 1.0011, 0.6652], ["Nb", "2i", 0.4393, 0.3366, 0.2318], ["V", "2i", 0.1198, 0.3352, 0.5527], ["W", "1a", 0, 0, 0]], "relaxed_in": "r²SCAN", "starting_structure": "a calculated one from the Alexandria database"}, "ground_state": {"method": "r²SCAN", "program": "our DFT code", "energy_above_hull_meV_per_atom": 65, "magnetic_order": "antiferromagnetic"}, "run_times": {"this_property": ["Our DFT code, r²SCAN single point with Bader charges (18 atoms, 300 k-points, spin-polarised): 87 s on 16 vCPUs (AMD EPYC)."]}}